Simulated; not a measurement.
{"formula": "Cu4Zn5Al", "space_group": "C2/m", "property": "Bader charges", "method": {"name": "r²SCAN, with Bader's analysis of the density", "program": "our DFT code", "known_error": "In our tests on over 100 crystals, our DFT code's and VASP's mean charges of an element differed by 0.01 e in the median, and by about 0.3 e at most, in perchlorates, where our DFT code's match a calculation with all the electrons."}, "notes": ["Sites are numbered by element in the order of the structure's list, and are given only where an element's atoms differ by 0.05 e or more.", "A Bader charge is not an oxidation state: in a salt it's usually smaller, and in an alloy it also counts how the atoms share the space.", "Our own script averages the atoms' charges, and gives any maximum of the density on a bond between two like atoms of a non-metal or metalloid to those atoms.", "Electrons between the atoms, as in an electride, count as an atom's unless the density has a maximum there."], "structure": {"cell": {"a": 12.728, "b": 3.943, "c": 6.234, "beta": 119.06}, "sites": [["Cu", "4i", 0.1764, 0, 0.4286], ["Cu", "4i", 0.4773, 0, 0.727], ["Zn", "2a", 0, 0, 0], ["Zn", "4i", 0.3261, 0, 0.2781], ["Zn", "4i", 0.3271, 0, 0.8759], ["Al", "2c", 0, 0, 0.5]], "relaxed_in": "r²SCAN", "starting_structure": "a calculated one from the Alexandria database"}, "values": {"mean_charges_e": {"Cu": -0.47, "Zn": 0.09, "Al": 1.44}, "charges_of_unlike_sites_e": {"Cu1": -0.38, "Cu2": -0.56, "Zn1": 0.21, "Zn2": 0.0, "Zn3": 0.11}, "mean_basin_volumes_Å3": {"Cu": 14.0, "Zn": 14.4, "Al": 9.2}}, "ground_state": {"method": "r²SCAN", "program": "our DFT code", "energy_above_hull_meV_per_atom": 70, "magnetic_order": "none"}, "run_times": {"this_property": ["Our DFT code, r²SCAN single point with Bader charges (10 atoms, 648 k-points): 16 s on 16 vCPUs (AMD EPYC)."]}}